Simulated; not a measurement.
{"formula": "KNiPaO4", "space_group": "Imma", "property": "band gap", "method": {"name": "HSE06, without phonons or spin–orbit coupling, but for the values that name the coupling", "program": "dft", "known_error": "In our tests on 44 magnetic insulators of 3d metals, HSE06 missed the measured gap, mostly an edge of absorption, by 0.7 eV on average, and was usually too wide."}, "notes": ["Whether the gap is direct is judged in the zone of the magnetic cell, which is twice as large as the crystal's primitive cell and folds its bands.", "Excitations within a partly filled d shell can absorb light far below this gap.", "That is with the moments along c, and is only an estimate, since a magnet's band edges may be other states in the two methods.", "The remaining notes are on the crystal's structure and ground state.", "Few compounds of Pa have been made, so a missing competing phase is likelier than usual.", "r²SCAN+U can choose the wrong magnetic order, or give one to a crystal that really has none."], "values": {"band_gap_eV": 4.55, "gap_type": "indirect, but nearly direct", "least_direct_gap_eV": 4.58, "band_gap_with_spin_orbit_eV": 4.32, "sizes_of_the_largest_moments_within_atomic_spheres_μB": {"Ni": 1.71}}, "structure": {"cell": {"a": 7.134, "b": 7.295, "c": 8.149}, "sites": [["K", "4e", 0, 0.25, 0.6023], ["Ni", "4c", 0.25, 0.25, 0.25], ["Pa", "4a", 0, 0, 0], ["O", "8h", 0, 0.0621, 0.25], ["O", "8i", 0.1841, 0.25, 0.0007]], "relaxed_in": "r²SCAN+U (U = 2.4 eV on Ni)", "starting_structure": "a calculated one from the Alexandria database"}, "ground_state": {"method": "r²SCAN+U", "program": "dft", "energy_above_hull_meV_per_atom": 235, "band_gap_eV": 3.24, "band_gap_with_spin_orbit_eV": 3.01, "magnetic_order": "antiferromagnetic"}, "notes_on_the_results": {"notes": ["The gap with spin–orbit coupling is HSE06's, less the 0.23 eV that the coupling takes from the gap in r²SCAN+U on this structure."]}, "run_times": {"this_property": ["HSE06 single point with band energies (28 atoms, 3×3×3 k-mesh, bands at 8 k-points, spin-polarised): 14 min on 16 vCPUs (Intel Xeon)."]}}